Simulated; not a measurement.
{"formula": "Yb3Co2H12", "space_group": "P-3m1", "property": "Bader charges", "method": {"name": "r²SCAN, with Bader's analysis of the density", "program": "our DFT code", "known_error": "In our tests on over 100 crystals, our DFT code's and VASP's mean charges of an element differed by 0.01 e in the median, and by about 0.3 e at most, in perchlorates, where our DFT code's match a calculation with all the electrons."}, "notes": ["Sites are numbered by element in the order of the structure's list, and are given only where an element's atoms differ by 0.05 e or more.", "A Bader charge is not an oxidation state: in a salt it's usually smaller, and in an alloy it also counts how the atoms share the space.", "Our own script averages the atoms' charges, and gives any maximum of the density on a bond between two like atoms of a non-metal or metalloid to those atoms.", "Electrons between the atoms, as in an electride, count as an atom's unless the density has a maximum there.", "The values leave out spin–orbit coupling.", "The remaining notes are on the crystal's structure and ground state.", "r²SCAN binds trivalent Yb too weakly, by about 0.6 eV for each Yb atom beyond its usual error, and divalent YbCl₂ by 0.4, in our tests against measurement."], "caution": "The crystal's structure or ground state is in some doubt; see the notes after the results.", "structure": {"cell": {"a": 4.661, "c": 7.828}, "sites": [["Yb", "1a", 0, 0, 0], ["Yb", "2d", "1/3", "2/3", 0.3622], ["Co", "2d", "1/3", "2/3", 0.7477], ["H", "6i", 0.1774, 0.8226, 0.6324], ["H", "6i", 0.4877, 0.5123, 0.8639]], "relaxed_in": "r²SCAN", "starting_structure": "a guess, made by putting other elements into another crystal's structure, and relaxing or resizing it with learned potentials"}, "values": {"mean_charges_e": {"Yb": 1.6, "Co": 0.3, "H": -0.45}, "charges_of_unlike_sites_e": {"Yb1": 1.66, "Yb2": 1.57}, "mean_basin_volumes_Å3": {"Yb": 15.0, "Co": 10.7, "H": 6.7}}, "ground_state": {"method": "r²SCAN", "program": "our DFT code", "energy_above_hull_meV_per_atom": 0, "magnetic_order": "ferrimagnetic", "kind_of_order_is_decided_in_this_method": false}, "notes_on_the_results": {"notes": ["The remaining notes are on the crystal's structure and ground state.", "The magnetic order is undecided, since the lowest states are too close to rank with confidence. DFT often gives a metal weak moments that the real one lacks, so this one's may not be real.", "r²SCAN puts ytterbium's filled 4f states too high, which often closes a gap, and then makes its magnetic order unreliable. In that functional the crystal's electrons nearly fill whole bands, so the real one may well be a semiconductor.", "Spin–orbit coupling takes the ground state's density of states at the Fermi level from 0.52 to 1.38 per eV per atom. So large a change may come from a sharp peak, and is then unreliable.", "Its moment on Yb probably comes from its 4f states lying too high, since divalent Yb has none."]}, "run_times": {"this_property": ["Our DFT code, r²SCAN single point with Bader charges (17 atoms, 756 k-points, spin-polarised): 66 s on 16 vCPUs (Intel Xeon)."]}}